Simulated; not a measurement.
{"formula": "PtS2", "space_group": "P-3m1", "property": "relaxed structure and ground state", "method": {"name": "PBE", "program": "dft", "in_general": "The crystal is relaxed with density functional theory in a plane-wave PAW code, using PBE, a GGA functional, with spin. DFT starts from a learned potential's guess (PET-MAD or PET-OMat) where that lies near the starting structure, and from the starting structure too where the guess goes far. A few collinear magnetic orders are tried wherever a moment survives, and the relaxation keeps the starting symmetry unless such an order lowers it. All this is at 0 K, for perfectly ordered crystals, without zero-point energy, spin–orbit coupling, a Hubbard U or long-range dispersion forces."}, "caution": "Some of these results are doubtful; see the notes after them.", "values": {"volume_Å3_per_atom": 23.98, "density_g_per_cm3": 5.98, "formation_energy_eV_per_atom": -0.376, "band_gap_eV": 1.47, "least_direct_gap_eV": 1.55, "magnetic_order": "none"}, "structure": {"cell": {"a": 3.577, "c": 6.494}, "sites": [["Pt", "1a", 0, 0, 0], ["S", "2d", "1/3", "2/3", 0.189]], "relaxed_in": "PBE", "starting_structure": "a measured one from the Crystallography Open Database", "before_relaxation": {"space_group": "P-3m1", "cell": {"a": 3.537, "c": 5.019}, "sites": [["Pt", "1a", 0, 0, 0], ["S", "2d", "1/3", "2/3", 0.25]]}}, "measured": ["Measured at an unlisted temperature: a = 3.537 Å and c = 5.019 Å (Zeitschrift für Physikalische Chemie, Abteilung B: Chemie der Elementarprozesse, Aufbau der Materie 2, 349, 1929; COD 1541044). Cells that old were often given in kX units, and so may be 0.2% too short. The relaxed volume is 32.3% larger. In the measured cell, the relaxed fractional coordinates put every atom within 0.31 Å of its measured place."], "notes_on_the_results": {"notes": ["Relaxed PtS₂: space group P-3m1, 3 atoms in the primitive cell, 23.98 Å³ per atom, 5.98 g/cm³", "Neighbours: Pt has 6 S at 2.40 Å [PtS₆ octahedron, angles 84 to 96°]. S has 3 Pt at 2.40 Å. The shortest Pt–Pt distance is 3.58 Å.", "The strongest bonds, judged by their lengths, form layers, and the shortest contact between those is S–S at 4.54 Å.", "DFT ends in this structure from a learned potential's guess, which lay near the starting structure.", "Formation energy: −0.376 eV per atom, from fcc Pt (space group Fm-3m) and orthorhombic S₈ (space group Fddd).", "Magnetism: no moments survive from a start with parallel spins.", "Band gap (PBE): 1.47 eV, indirect, from a point near k = (0.15, 0.15, 0) to a point near k = (0.01, 0.24, 0.31). The least direct gap is 1.55 eV, at a point near k = (0, 0.23, 0.27). Here k is in the reciprocal axes of the conventional cell."], "on_the_method": {"caveats": ["Its layers, chains or molecules are all but unbound in this functional, so its volume probably depends on where the relaxation stopped."]}}, "run_times": {"this_calculation": ["PBE single point (3 atoms, 240 k-points, spin-polarised): 3 s on 4 vCPUs (AMD EPYC).", "PBE relaxation, 3 runs (3 atoms): from 3 s (320 k-points, 2 steps) to 17 s (384 k-points, 17 steps) on 4 vCPUs (AMD EPYC), summing to 25 s.", "PBE single point with band energies, 3 runs (3 atoms, 196 k-points): from 1 s (bands at 19 k-points) to 3 s (bands at 54 k-points) on 4 vCPUs (AMD EPYC), summing to 6 s.", "Together these used 2.3 vCPU-minutes."]}}